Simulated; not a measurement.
{"formula": "NiW0.25Mo0.75O4", "space_group": "P2/c", "property": "random alloy", "of": {"alloy": "NiW1-xMoxO4", "x": 0.75}, "method": {"name": "r²SCAN+U (U = 2.4 eV on Ni, 2.7 eV on Mo and 3 eV on W) on a special quasirandom cell of 96 atoms, at 0 K and without the entropy of mixing; the gap is HSE06's without spin–orbit coupling, from that cell's highest filled level to its lowest empty one", "program": "The DFT code, and icet 4.0 for the arrangement", "known_error": "In our tests on 44 magnetic insulators of 3d metals, HSE06 missed the measured gap, mostly an edge of absorption, by 0.7 eV on average, and was usually too wide."}, "notes": ["The gap is that of one small arrangement, whose outermost levels may lie on a few atoms, so it can differ in a larger cell.", "In our tests two codes' mixing energies differed by up to 1.3 meV per atom, which here would be 0.04 eV in the interaction parameter.", "r²SCAN+U can choose the wrong magnetic order for an end member, or give one to a crystal that really has none.", "The cell holds only 4 W atoms, so it is a rough stand-in for a random alloy.", "The distances are means over each shared site's 6 nearest atoms.", "The formation energy is relative to Ni's fitted energy, Mo's fitted energy, W's fitted energy and O₂'s fitted energy."], "values": {"band_gap_eV": 3.37, "mixing_energy_meV_per_atom": -0.2, "interaction_parameter_eV_per_shared_site": -0.005, "formation_energy_eV_per_atom": -1.792, "net_spin_moment_μB_per_atom": 0.0, "mean_sizes_of_spin_moments_in_atomic_spheres_μB": {"Ni": 1.69}, "density_g_per_cm3": 6.26, "volume_Å3_per_atom": 10.64, "volume_above_vegards_law_percent": -0.1, "mean_nearest_neighbour_distances_Å": {"W–O": 1.94, "Mo–O": 1.94}}, "structure": {"cell": {"a": 4.603, "b": 5.682, "c": 4.883, "beta": 89.44}, "sites": [["Ni", "2e", 0, 0.1603, 0.25], [{"W": 0.25, "Mo": 0.75}, "2f", 0.5, 0.6845, 0.25], ["O", "4g", 0.2423, 0.1221, 0.5951], ["O", "4g", 0.2799, 0.3921, 0.0666]], "relaxed_in": "r²SCAN+U", "starting_structure": "one between the relaxed NiWO4 and NiMoO4, both begun in the structure of NiWO4, which is a measured one from the Crystallography Open Database"}, "ground_state": {"method": "r²SCAN+U", "program": "dft", "energy_above_hull_meV_per_atom": 0}, "notes_on_the_results": {"notes": ["The cell's spins were started in the antiferromagnetic order that was found for NiMoO4. No other start was tried, so a lower state may exist, and a real alloy's spins may be disordered. The mixing energy is taken from each end member's own lowest state, which for NiWO4 is antiferromagnetic.", "The structure is the supercell's average, in NiWO4's symmetry, and the atoms lie up to 0.04 Å from its sites. A learned potential took the relaxation's first steps, and DFT finished it."]}, "run_times": {"this_property": ["r²SCAN+U single point, 27 runs: from 8 s (12 atoms, 72 k-points, light settings) to 84 s (24 atoms, 150 k-points, spin-polarised) on 4 vCPUs, summing to 8.4 min.", "r²SCAN+U single point, 16 runs (spin-polarised): from 7 s (24 atoms, 36 k-points, light settings) to 8.3 min (96 atoms, 4×4×4 k-mesh) on 16 vCPUs (AMD EPYC), summing to 11 min.", "r²SCAN+U relaxation (12 atoms, 72 k-points, spin-polarised, 7 steps): 41 s on 4 vCPUs (Intel Xeon Platinum 8488C).", "r²SCAN+U relaxation, 2 runs (spin-polarised): 13 s (12 atoms, 72 k-points, 7 steps) and 4.1 min (96 atoms, 12 k-points, 6 steps) on 16 vCPUs (AMD EPYC).", "r²SCAN+U single point with band energies, 3 runs (24 atoms, spin-polarised): from 61 s (150 k-points, bands at 26 k-points) to 69 s (24 k-points, bands at 15 k-points) on 4 vCPUs, summing to 3.3 min.", "r²SCAN+U single point with band energies, 5 runs (spin-polarised): from 25 s (24 atoms, 150 k-points, bands at 30 k-points) to 13 min (96 atoms, 4×4×4 k-mesh, bands at 31 k-points) on 16 vCPUs (AMD EPYC), summing to 28 min.", "r²SCAN+U+SOC single point with band energies (24 atoms, 24 k-points, bands at 15 k-points): 99 s on 16 vCPUs (AMD EPYC).", "The learned potential PET-OMat, first guess at the structure, which DFT may not use (12 atoms): 9 s on 4 vCPUs (AMD EPYC).", "The learned potential PET-OMat, relaxations of the shaken end members, with the choice of their supercell (96 atoms): 41 s on 4 vCPUs (AMD EPYC).", "icet and the learned potential PET-OMat, search for a special quasirandom structure, and its relaxation to start DFT from (96 atoms): 42 s on 4 vCPUs (Intel Xeon).", "HSE06 single point with band energies (96 atoms, 8 k-points, bands at 3 k-points, spin-polarised): 12 min on 32 vCPUs (AMD EPYC).", "Together these used 19 vCPU-hours.", "Of these, the runs added for a random alloy's supercell (methods run: r²SCAN+U, a learned potential, HSE06) used 19 vCPU-hours.", "A calculation may also rest on runs that weren't added for it.", "Its runs, timed or not, include those on its pure end members."]}}